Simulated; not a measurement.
{"formula": "TaS2", "space_group": "R3m", "property": "a calculation that gave no result", "of": {"calculation": "the phonons' Boltzmann equation", "settings": {"functional": "r2SCAN", "temperature": 300, "grain": 100}}, "method": {"name": "the phonons' Boltzmann equation, for the crystal as relaxed in r²SCAN+rVV10", "program": "dft"}, "caution": "The crystal's structure or ground state is in some doubt; see the notes after the results.", "structure": {"cell": {"a": 3.344, "c": 36.002}, "sites": [["Ta", "3a", 0, 0, 0], ["Ta", "3a", 0, 0, 0.166], ["S", "3a", 0, 0, 0.2909], ["S", "3a", 0, 0, 0.4564], ["S", "3a", 0, 0, 0.5423], ["S", "3a", 0, 0, 0.7091]], "relaxed_in": "r²SCAN+rVV10", "starting_structure": "a calculated one from the Materials Project"}, "ground_state": {"method": "r²SCAN+rVV10", "program": "dft", "energy_above_hull_meV_per_atom": 6, "magnetic_order": "ferromagnetic", "kind_of_order_is_decided_in_this_method": false}, "notes_on_the_results": {"notes": ["The conductivity isn't settled, since in 2 of the first 2 pairs of displaced supercells the electrons settled with other magnetic moments than the crystal's at rest. The supercells have other k-points and another smearing than the ground state, which can change a metal's moments too.", "The remaining notes are on the crystal's structure and ground state.", "The crystal lies 6 meV per atom above another structure of this formula, a measured one (COD 9007815) in space group P6_3/mmc.", "The magnetic order is undecided, since a rougher run with opposed spins, which are slight within the atomic spheres, ended near or below parallel spins and wasn't followed up. DFT often gives a metal weak moments that the real one lacks, so this one's may not be real."]}, "run_times": {"this_calculation": ["Drawing of randomly displaced supercells: 1 s on 4 vCPUs (AMD EPYC).", "r²SCAN+rVV10 single point, 4 runs (spin-polarised): from 35 s (18 atoms, 50 k-points) to 77 s (30 atoms, 30 k-points) on 16 vCPUs (AMD EPYC), summing to 3.4 min.", "Together these used 54 vCPU-minutes."]}}